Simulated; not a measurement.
{"material": "amorphous Si₅₂Ca₄₈ oxide", "family": "silicate glasses and oxynitrides", "design": {"base": "Si", "second": "Ca", "second_percent": 48, "third": null, "third_percent": 0, "fourth": null, "fourth_percent": 0, "nitrogen": 0}, "nominal_atomic_percent": {"Ca": 19.05, "O": 60.32, "Si": 20.63}, "method": "One cell of this glass, which learned potentials quenched from the melt and DFT then relaxed. One cell's values scatter about the glass's. Springs kept the hot anions from pairing. So fast a quench leaves more disorder than a real glass has, and the composition may really crystallise or unmix. VASP then calculated the cells in r²SCAN+rVV10 at one k-point, without spin. A cell counts as relaxed if no force is over 0.15 eV/Å. A learned potential proposes how the ions follow a strain or a field, and directions in which it slides are pinned. That can leave one cell's modulus a fifth too high. The moduli are Voigt's averages, an upper bound. Neighbours are counted within 1.32 times the cation's usual distance to its three nearest anions, and their means are over the cations. The mean bond length averages each kind of bond's median. The formation energy is from the elements' crystals and molecules, whose runs had their own cutoff and k-meshes, with no correction. The electrons' responses are plain r²SCAN's. The spectrum is of independent electrons on a finer mesh, with the empty bands raised by HSE06's shift. Tauc's line is fitted where α is 30,000 to 200,000 per cm, and no gap is given where it ends well below the cells' lowest transitions. The index is at 633 nm, from ε∞ in a finite field, with that spectrum's dispersion.", "check_against_measurements": {"summary": "Against measurements on dense films and bulk glasses of oxides and oxynitrides, this method's mean error, and its root-mean-square error in a change, were: density 1% low and 5% (45 cases); Young's modulus 18% low and 21% (29 cases); index 1% high and 3% (34 cases); dielectric constant κ 3% low and 37% (76 cases); Tauc gap 13% low and 23% (31 cases, and 1 with no value). Over amorphous materials of all sorts, they were 1% high and 2% for 50 bond lengths, and 1% high and 13% for 53 coordination numbers. No formation energy or thermal conductivity was compared.", "properties": {"density": {"bar": "met", "least_change_taken_as_resolved": "12%"}, "Young's modulus": {"bar": "missed, with an error in a change of 21% (23% among films), against a bar of 11% and 64% for predicting no change", "least_change_taken_as_resolved": "26%"}, "refractive index": {"bar": "missed, with an error in a change of 4.1% among films, against a bar of 3.5% and 19% for predicting no change", "least_change_taken_as_resolved": "7%"}, "dielectric constant κ": {"bar": "missed, with an error in a change of 37% (45% among films), against a bar of 15% and 90% for predicting no change", "least_change_taken_as_resolved": "57%"}, "Tauc gap": {"bar": "missed, with an error in a change of 23%, against a bar of 9% and 39% for predicting no change", "least_change_taken_as_resolved": "26%"}, "mean bond length": {"bar": "missed, with an error in a change of 2.7% among films, against a bar of 2% and 22% for predicting no change", "least_change_taken_as_resolved": "4%"}, "mean coordination number": {"bar": "missed, with an error in a change of 13% (15% among films), against a bar of 10% and 69% for predicting no change", "least_change_taken_as_resolved": "17%"}}}, "atoms_in_the_cell": {"Ca": 19, "O": 59, "Si": 20}, "density_g_per_cm3": 2.801, "youngs_modulus_gpa": 62.094, "mean_coordination": 5.026, "mean_bond_length_angstrom": 2.073, "formation_energy_ev_per_atom": -3.205, "static_dielectric_constant": 9.22, "refractive_index": 1.637, "tauc_gap_ev": 6.264, "bulk_modulus_gpa": 57.997, "shear_modulus_gpa": 23.493, "electronic_dielectric_constant": 2.637, "hse06_gap_between_levels_at_gamma_ev": 5.702, "failures": [], "structure_from_the_learned_potential": {"cubic_cell_side_angstrom": 11.07, "positions_angstrom": {"Ca": [[7.348, 2.253, 2.92], [1.229, 1.242, 1.771], [3.875, 2.088, 5.876], [4.478, 0.721, 2.027], [3.852, 9.687, 8.223], [6.864, 5.813, 10.413], [8.935, 0.209, 0.685], [10.354, 0.709, 5.306], [0.084, 9.698, 7.451], [7.314, 9.845, 7.444], [5.292, 7.235, 6.278], [2.472, 5.301, 3.934], [2.209, 9.309, 4.409], [5.361, 1.474, 9.357], [9.502, 5.513, 2.863], [6.791, 3.928, 7.516], [5.334, 7.294, 2.528], [10.171, 7.402, 10.68], [3.006, 5.927, 0.282]], "O": [[8.638, 0.174, 3.055], [9.011, 9.075, 0.659], [6.302, 0.029, 0.706], [8.919, 6.611, 9.028], [9.261, 0.157, 7.362], [8.917, 1.509, 9.72], [7.332, 8.778, 2.72], [1.156, 3.318, 0.331], [9.711, 7.922, 6.665], [2.116, 3.364, 5.096], [8.936, 5.327, 6.714], [3.512, 0.81, 7.876], [8.345, 9.458, 5.041], [6.296, 10.805, 4.02], [5.371, 9.822, 6.411], [1.601, 8.925, 0.08], [1.126, 6.849, 7.61], [6.141, 5.274, 5.813], [4.729, 3.119, 7.868], [8.575, 2.485, 1.022], [7.606, 4.385, 3.644], [10.371, 3.219, 5.47], [5.265, 5.442, 8.872], [3.104, 1.556, 0.33], [2.116, 9.157, 6.706], [3.7, 7.505, 7.828], [1.697, 10.684, 9.204], [2.493, 10.307, 2.215], [5.839, 10.072, 9.376], [5.233, 5.504, 0.953], [8.973, 2.89, 7.519], [10.665, 9.248, 9.551], [0.457, 1.768, 3.737], [3.198, 7.698, 1.749], [4.708, 8.655, 4.212], [8.109, 6.65, 1.2], [9.763, 7.374, 3.977], [2.673, 7.011, 5.363], [10.942, 5.66, 0.961], [4.129, 9.689, 0.263], [6.397, 8.383, 0.378], [0.937, 0.831, 6.967], [0.394, 4.518, 3.519], [0.16, 4.373, 7.613], [7.26, 7.536, 7.247], [1.72, 2.257, 9.142], [5.357, 2.849, 1.927], [5.034, 5.068, 3.49], [3.52, 3.872, 10.138], [5.857, 2.834, 4.846], [7.283, 3.596, 9.912], [10.95, 9.574, 5.054], [3.116, 4.428, 1.921], [3.83, 0.097, 4.574], [9.887, 3.926, 10.282], [1.037, 5.407, 9.824], [6.989, 1.285, 7.891], [0.119, 0.109, 0.298], [2.756, 4.852, 7.87]], "Si": [[5.019, 10.111, 4.861], [1.267, 5.353, 8.194], [2.831, 9.149, 1.147], [1.934, 0.938, 8.198], [9.745, 8.481, 5.075], [6.228, 4.374, 4.5], [4.114, 4.378, 8.639], [4.726, 4.324, 1.975], [8.691, 6.843, 7.457], [2.423, 2.704, 10.533], [2.423, 7.573, 6.853], [7.841, 8.218, 1.252], [0.649, 3.227, 4.423], [0.138, 4.534, 10.962], [7.722, 10.083, 3.66], [9.907, 4.014, 6.802], [0.681, 10.078, 10.363], [8.6, 2.943, 10.56], [8.57, 1.397, 8.109], [5.735, 9.83, 10.959]]}}, "structure_relaxed_by_dft": {"cubic_cell_side_angstrom": 11.036, "positions_angstrom": {"Ca": [[7.34, 2.238, 2.938], [1.252, 1.231, 1.765], [3.878, 2.081, 5.869], [4.473, 0.724, 2.06], [3.846, 9.672, 8.226], [6.839, 5.797, 10.38], [8.92, 0.207, 0.7], [10.297, 0.693, 5.247], [0.084, 9.678, 7.413], [7.287, 9.827, 7.431], [5.28, 7.23, 6.261], [2.469, 5.296, 3.92], [2.203, 9.296, 4.387], [5.368, 1.494, 9.356], [9.47, 5.479, 2.842], [6.77, 3.912, 7.476], [5.314, 7.262, 2.53], [10.152, 7.383, 10.645], [2.962, 5.901, 0.304]], "O": [[8.638, 0.17, 3.065], [8.976, 9.046, 0.647], [6.27, 0.01, 0.739], [8.899, 6.571, 9.007], [9.236, 0.153, 7.326], [8.878, 1.488, 9.697], [7.306, 8.753, 2.718], [1.152, 3.3, 0.333], [9.692, 7.884, 6.642], [2.124, 3.351, 5.076], [8.896, 5.31, 6.685], [3.503, 0.815, 7.847], [8.315, 9.424, 5.043], [6.282, 10.794, 4.014], [5.347, 9.798, 6.397], [1.572, 8.877, 0.073], [1.119, 6.855, 7.594], [6.126, 5.275, 5.8], [4.719, 3.113, 7.844], [8.553, 2.478, 1.036], [7.594, 4.371, 3.635], [10.333, 3.198, 5.446], [5.267, 5.442, 8.827], [3.119, 1.543, 0.313], [2.127, 9.156, 6.679], [3.693, 7.496, 7.819], [1.689, 10.65, 9.167], [2.493, 10.275, 2.195], [5.842, 10.057, 9.352], [5.208, 5.484, 0.945], [8.946, 2.887, 7.508], [10.608, 9.227, 9.503], [0.452, 1.764, 3.709], [3.17, 7.659, 1.763], [4.694, 8.646, 4.182], [8.085, 6.612, 1.206], [9.697, 7.344, 3.945], [2.675, 6.998, 5.348], [10.915, 5.645, 0.962], [4.099, 9.619, 0.22], [6.368, 8.338, 0.384], [0.923, 0.833, 6.926], [0.395, 4.52, 3.518], [0.169, 4.367, 7.569], [7.238, 7.527, 7.235], [1.703, 2.257, 9.106], [5.358, 2.828, 1.931], [5.019, 5.041, 3.48], [3.509, 3.874, 10.102], [5.863, 2.824, 4.858], [7.232, 3.56, 9.889], [10.92, 9.53, 5.024], [3.101, 4.387, 1.919], [3.811, 0.117, 4.551], [9.845, 3.911, 10.246], [1.034, 5.386, 9.793], [6.961, 1.284, 7.856], [0.122, 0.113, 0.3], [2.752, 4.85, 7.832]], "Si": [[5.0, 10.097, 4.848], [1.263, 5.351, 8.164], [2.811, 9.104, 1.132], [1.922, 0.941, 8.157], [9.711, 8.44, 5.056], [6.216, 4.367, 4.492], [4.108, 4.381, 8.606], [4.715, 4.299, 1.966], [8.663, 6.82, 7.437], [2.421, 2.694, 10.493], [2.42, 7.569, 6.836], [7.815, 8.182, 1.254], [0.649, 3.215, 4.41], [0.132, 4.514, 10.928], [7.7, 10.051, 3.66], [9.875, 4.001, 6.775], [0.667, 10.044, 10.321], [8.563, 2.925, 10.533], [8.545, 1.39, 8.08], [5.713, 9.787, 10.931]]}}, "run_times": ["melt and quench on the learned potential PET-MAD-S 1.6 (with VASP's single points, to correct its pressure), 4 runs (101 atoms): 5,262 to 8,154 s each on 4 vCPUs (AMD EPYC).", "r²SCAN+rVV10 relaxation in VASP, 6 runs (98 to 101 atoms): 262 to 722 s each on 16 vCPUs (AMD EPYC, Intel Xeon).", "r²SCAN response to a field in VASP, 4 runs (98 to 101 atoms): 833 to 2,798 s each on 16 vCPUs (AMD EPYC, Intel Xeon).", "r²SCAN+rVV10 force constants in VASP, 4 runs (98 to 101 atoms): 438 to 782 s each on 16 vCPUs (AMD EPYC, Intel Xeon).", "r²SCAN+rVV10 elastic constants in VASP, 6 runs (98 to 101 atoms): 718 to 1,155 s each on 16 vCPUs (AMD EPYC, Intel Xeon).", "HSE06 levels in VASP, 4 runs (98 to 101 atoms): 130 to 306 s each on 16 vCPUs (AMD EPYC, Intel Xeon).", "r²SCAN optical spectrum in VASP, 4 runs (98 to 101 atoms): 481 to 603 s each on 16 vCPUs (AMD EPYC, Intel Xeon).", "melt and quench on the learned potential PET-MAD-S 1.6, 2 runs (98 atoms): 3,573 to 4,563 s each on 4 vCPUs (AMD EPYC, Intel Xeon)."]}